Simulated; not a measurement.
{"formula": "BiVO4", "space_group": "I4_1/a", "property": "the electronic and static permittivities, Born charges and optical vibrations at Γ", "method": {"name": "the dielectric response, starting from the crystal as relaxed in revPBE", "program": "our DFT code", "run_in": "revPBE", "as_run": ["Our DFT code calculated the response to a field and the vibrations at Γ by perturbation theory in revPBE, for the relaxed crystal."], "by_quantity": ["birefringence: revPBE, of the electrons alone, at long wavelengths; in size", "refractive index: revPBE, of the electrons alone, at long wavelengths"], "in_general": "Perturbation theory gives the electronic permittivity and, except in most magnets, the Born charges. Where it can't take the ground state's functional, another stands in. Harmonic vibrations give the ions' part. Against measurements, r²SCAN's electronic permittivity was typically 5% off (HSE06's 2%), at worst 31% high or 66% low, and the top frequency 3%. Across 120 crystals, r²SCAN's static permittivity was typically 4% off below 20, and 21% above. Our DFT code gives the electrons' response and force constants. A repeat uses VASP. Our own scripts take slopes where runs give only forces or Berry phases, impose symmetry and sum rules, find the modes, and apply Gonze and Lee's formulas."}, "notes": ["Our DFT code calculated the response to a field and the vibrations at Γ by perturbation theory in revPBE, for the relaxed crystal."], "caution": "Some of these results are doubtful; see the notes after them.", "structure": {"origin_choice": 2, "cell": {"a": 5.198, "c": 11.898}, "sites": [["Bi", "4a", 0, 0.25, 0.125], ["V", "4b", 0, 0.25, 0.625], ["O", "16f", 0.1378, -0.001, 0.2976]], "relaxed_in": "revPBE", "starting_structure": "a calculated one from the Materials Project"}, "values": {"electronic_permittivity": 6.85, "static_permittivity": null, "refractive_index": 2.616, "birefringence": 0.217, "lowest_optical_vibration_at_Γ_in_cm⁻¹": 21, "highest_vibration_at_Γ_without_the_longitudinal_shift_in_cm⁻¹": 782, "highest_vibration_at_Γ_with_the_longitudinal_shift_in_cm⁻¹": 836}, "notes_on_the_results": {"notes": ["Electronic permittivity ε∞, with the ions held: 7.22 in the plane of a and b and 6.10 along c, with a mean of 6.85. Well below the gap and above the vibrations, the mean gives a refractive index of 2.616, and the birefringence is 0.217, with the lower index for a field along c.", "Born charges in e, as means over directions: Bi +5.79, V +4.93 (principal values +3.75, +5.52 and +5.52), O −2.68 (principal values −5.04, −2.11 and −0.90).", "The static permittivity is too unsure to count as a result. A polar vibration, at 25 cm⁻¹, is too near zero to tell whether the crystal would distort, since for such a vibration a real frequency under 27 cm⁻¹ can't be told from an imaginary one. As calculated, the static permittivity would be 107 in the plane of a and b and 480 along c, with a mean of 231. The polar vibrations' mean frequency, weighted by what each adds and taken over inverse squares, is only roughly 30 cm⁻¹.", "Optical vibrations at Γ, without the longitudinal shift, run from 21 to 782 cm⁻¹, and number 33. The lowest one's kinetic energy is 79% Bi and 13% O, and the highest one's 100% O. With the field that a long polar wave brings, the highest frequency in any direction is 836 cm⁻¹, and that vibration's kinetic energy is 67% O and 33% V."], "on_the_method": {"caveats": ["The static permittivity is too unsure to count as a result. A polar vibration, at 25 cm⁻¹, is too near zero to tell whether the crystal would distort, since for such a vibration a real frequency under 27 cm⁻¹ can't be told from an imaginary one."]}}, "run_times": {"this_calculation": ["Our DFT code, revPBE DFPT Γ-point phonons, permittivity and Born charges with their ground state (12 atoms, 128 k-points, 128-point k-mesh for the density and further k-points of its own for the field's response): 34 s on 16 vCPUs (Intel Xeon).", "Our DFT code, revPBE DFPT Γ-point phonons with their ground state (12 atoms, 432 k-points): 46 s on 16 vCPUs (Intel Xeon).", "Together these used 21 vCPU-minutes."]}}